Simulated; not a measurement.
{"formula": "ZrIr3B4", "space_group": "P6_3/m", "property": "Bader charges", "method": {"name": "r²SCAN, with Bader's analysis of the density", "program": "our DFT code", "known_error": "In our tests on over 100 crystals, our DFT code's and VASP's mean charges of an element differed by 0.01 e in the median, and by about 0.3 e at most, in perchlorates, where our DFT code's match a calculation with all the electrons."}, "notes": ["Sites are numbered by element in the order of the structure's list, and are given only where an element's atoms differ by 0.05 e or more.", "A Bader charge is not an oxidation state: in a salt it's usually smaller, and in an alloy it also counts how the atoms share the space.", "Our own script averages the atoms' charges, and gives any maximum of the density on a bond between two like atoms of a non-metal or metalloid to those atoms.", "Electrons between the atoms, as in an electride, count as an atom's unless the density has a maximum there.", "The values leave out spin–orbit coupling."], "structure": {"cell": {"a": 7.585, "c": 3.527}, "sites": [["Zr", "2c", "1/3", "2/3", 0.25], ["Ir", "6h", 0.3309, 0.074, 0.25], ["B", "2b", 0, 0, 0], ["B", "6h", 0.4474, 0.3967, 0.25]], "relaxed_in": "r²SCAN", "starting_structure": "a calculated one from the Materials Project"}, "values": {"mean_charges_e": {"Zr": 1.89, "Ir": -0.67, "B": 0.03}, "charges_of_unlike_sites_e": {"B1": -0.09, "B2": 0.07}, "mean_basin_volumes_Å3": {"Zr": 11.3, "Ir": 16.3, "B": 6.9}}, "ground_state": {"method": "r²SCAN", "program": "our DFT code", "energy_above_hull_meV_per_atom": 4, "magnetic_order": "none"}, "run_times": {"this_property": ["Our DFT code, r²SCAN single point with Bader charges (16 atoms, 686 k-points): 12 s on 16 vCPUs (AMD EPYC)."]}}